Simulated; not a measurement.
{"formula": "MnMoSe4", "space_group": "P-6m2", "property": "relaxed structure and formation energy", "method": {"name": "r²SCAN+rVV10", "program": "dft", "known_error": "On layered crystals in our tests, it missed measured formation enthalpies by 0.08 eV per atom and volumes by 1.9% on average. Its competing phases and elements may have used any of our builds. Put on one zero, their energies agreed within 0.13 meV per atom in nine of ten, but about one magnetic run in fifty ended in another state."}, "notes": ["The hull is built from a list of measured and predicted phases of these elements, in the same method. Most of those were relaxed by a learned potential and then loosely by DFT, which in a few left the potential's cell as it was.", "In our tests the cohesive energies of 22 transition metals missed by 0.4 eV per atom on average, and a compound carries its elements' errors in proportion.", "A label such as Se1 counts that element's sites, in the structure's order.", "Through its 6 Se, Mn shares edges with 6 Mn. Through its 6 Se, Mo shares edges with 6 Mo.", "The formation energy is relative to antiferromagnetic δ-Mn (lower in r²SCAN+rVV10 than its usual form), bcc Mo and trigonal Se.", "Our list of phases has no other structure of this formula, so none was compared.", "Its gap is called direct or indirect in the zone of the magnetic cell, which is 4 times as large as the crystal's primitive cell and folds its bands.", "Without a U, the gap in r²SCAN+rVV10 of a compound with moments on an open d shell can be several times too narrow.", "r²SCAN+rVV10 can choose the wrong magnetic order, or give one to a crystal that really has none."], "caution": "Some of these results are doubtful; see the notes after them.", "structure": {"cell": {"a": 3.356, "c": 12.739}, "sites": [["Mn", "1a", 0, 0, 0], ["Mo", "1d", "1/3", "2/3", 0.5], ["Se", "2g", 0, 0, 0.3712], ["Se", "2h", "1/3", "2/3", 0.1184]], "relaxed_in": "r²SCAN+rVV10", "before_relaxation": {"source": "a calculated one from the Open Quantum Materials Database", "space_group": "P-6m2", "cell": {"a": 3.33, "c": 13.177}, "sites": [["Mn", "1a", 0, 0, 0], ["Mo", "1d", "1/3", "2/3", 0.5], ["Se", "2g", 0, 0, 0.373], ["Se", "2h", "1/3", "2/3", 0.1157]]}}, "values": {"formation_energy_eV_per_atom": -0.644, "energy_above_hull_meV_per_atom": 75, "cohesive_energy_eV_per_atom": 4.02, "band_gap_eV": 0.41, "gap_is_direct": false, "least_direct_gap_eV": 0.61, "density_g_per_cm3": 6.24, "volume_Å3_per_atom": 20.71, "magnetic_order": "antiferromagnetic", "kind_of_order_is_decided_in_this_method": true, "net_moment_μB_per_formula_unit": 0.0, "dimensions_of_bonding": 2, "is_polar": false, "nearest_neighbours_Å": {"Mn–Se": 2.46, "Mo–Se": 2.54}, "neighbours": {"Mn": "6 Se at 2.46 Å [MnSe₆ trigonal prism]", "Mo": "6 Se at 2.54 Å and 6 Mo at 3.36 Å [MoSe₆ trigonal prism]", "Se1": "3 Mo at 2.54 Å", "Se2": "3 Mn at 2.46 Å"}, "shortest_distances_of_other_pairs_Å": {"Mn–Mn": 3.36}, "lowest_mixture_of_other_formulas": [{"formula": "MnSe2", "space_group": "P-3m1", "share_of_atoms": 0.5, "formation_energy_eV_per_atom": -0.685, "structure_is_by_analogy": true}, {"formula": "MoSe2", "space_group": "R3m", "share_of_atoms": 0.5, "formation_energy_eV_per_atom": -0.754, "structure_is_from": "the Materials Project"}], "energy_above_that_mixture_meV_per_atom": 75}, "notes_on_the_results": {"notes": ["DFT reaches this structure both by itself and after a learned potential has taken the relaxation's first steps. No distortion of lower symmetry was looked for, except any that an order of spins or orbitals brings, so the crystal may be unstable against one.", "The strongest bonds, judged by their lengths, form layers, and the shortest contact between those is Se–Se at 3.76 Å.", "The MnSe₂ in the mixture lies 50 meV per atom below a measured form, which is in space group Pa-3 (COD 1010097).", "A non-collinear magnetic order, of which none was calculated, is likely to be lower.", "In its magnetic order, a distortion strains the crystal by up to 0.2% and shifts atoms by up to 0.04 Å, which is averaged out in the structure that is given."]}, "run_times": {"relaxation_and_ground_state": ["The learned potential PET-OMat, first guess at the structure, which DFT may not use (6 atoms): 10 s on 4 vCPUs (AMD EPYC).", "r²SCAN+rVV10 single point, 4 runs (6 atoms, spin-polarised): from 10 s (98 k-points) to 17 s (576 k-points, light settings) on 4 vCPUs (AMD EPYC), summing to 50 s.", "r²SCAN+rVV10 single point, 8 runs (spin-polarised, light settings): from 12 s (12 atoms, 288 k-points) to 64 s (24 atoms, 144 k-points) on 16 vCPUs (AMD EPYC), summing to 4.5 min.", "r²SCAN+rVV10 relaxation, 7 runs (spin-polarised): from 9 s (6 atoms, 363 k-points, 2 steps) to 89 s (24 atoms, 48 k-points, 9 steps) on 16 vCPUs (AMD EPYC), summing to 3.9 min.", "r²SCAN+rVV10 relaxation (6 atoms, 128 k-points, spin-polarised, 6 steps): 21 s on 4 vCPUs (AMD EPYC).", "r²SCAN+rVV10 single point with band energies, 2 runs (24 atoms, 80 k-points, spin-polarised): 58 s (bands at 21 k-points) and 94 s (bands at 78 k-points) on 16 vCPUs (AMD EPYC).", "Together these used 3.0 vCPU-hours."]}}